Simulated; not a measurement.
{"formula": "Zr4BN2", "space_group": "Cmcm", "property": "surface energy and work function", "of": {"face": "(0 0 1)", "termination": "half a plane of ZrB, with Zr at 1.50 Å beneath it as cut"}, "method": {"name": "r²SCAN on a slab", "program": "dft", "known_error": "In our r²SCAN tests, work functions were 0.2 eV too low on average and up to 0.7 (37 faces of 16 crystals), and five elements' mean surface energies within 21% of measurement; compounds' are untested."}, "notes": ["The surface stress is rough: in our test on one face of a metal, it went from 0.8 to 1.9 N/m with the mesh and the thickness.", "The cut leaves half of one plane on each side, and a face that ends in a whole plane can have very different values.", "The cut breaks 33.6 Zr–Zr (3.01 to 3.41 Å), 16.8 Zr–B (2.60 to 3.02 Å) and 5.6 Zr–N (2.25 Å) bonds per nm², for the two new faces together.", "The slab is bare and stoichiometric. A learned potential (PET-OMat) chose its cut and starting positions, from which r²SCAN relaxed it. A reconstruction may have been missed, and no other thickness was tried."], "structure": {"cell": {"a": 3.328, "b": 10.737, "c": 11.173}, "sites": [["Zr", "4a", 0, 0, 0], ["Zr", "4c", 0, 0.445, 0.25], ["Zr", "8f", 0, 0.2703, 0.6153], ["B", "4c", 0, 0.1077, 0.25], ["N", "8f", 0, 0.365, 0.0635]], "relaxed_in": "r²SCAN", "starting_structure": "a calculated one from the Alexandria database", "slab": {"atoms": 28, "thickness_A": 11.2, "surface_cell": {"a": 3.33, "b": 10.74, "gamma": 90.0}}}, "values": {"surface_energy_J_per_m2": 2.07, "work_function_eV": 3.52, "tensile_surface_stress_averaged_over_directions_N_per_m": 1.4, "outer_atoms_move_out_from_slab_middle_A": {"B": -0.59, "Zr": -0.11}}, "ground_state": {"method": "r²SCAN", "program": "dft", "energy_above_hull_meV_per_atom": 56, "magnetic_order": "none"}, "notes_on_the_results": {"notes": ["Another cut of this face gives 2.12 J/m², as the mean of its two sides."]}, "run_times": {"this_property": ["The learned potential PET-OMat, first guess at the structure, which DFT may not use (14 atoms): 7 s on 4 vCPUs (Intel Xeon).", "The learned potential PET-OMat, screening and relaxations of candidate slabs, 4 runs (at most 112 atoms): from 33 s (1 face) to 7.4 min (14 faces) on 16 vCPUs, summing to 9.3 min.", "r²SCAN relaxation in a fixed cell, 4 runs (cell with vacuum): from 22 s (14 atoms, 121 k-points, 5 steps) to 2.5 min (28 atoms, 44 k-points, 7 steps) on 16 vCPUs, summing to 6.2 min.", "r²SCAN single point, 5 runs: from 26 s (14 atoms, 170 k-points, cell with vacuum) to 78 s (70 atoms, 40 k-points, cell with vacuum) on 16 vCPUs (AMD EPYC), summing to 4.5 min.", "r²SCAN single point, 2 runs (14 atoms): 53 s (1,020 k-points) and 85 s (1,080 k-points) on 4 vCPUs (Intel Xeon 6975P-C).", "r²SCAN single point (28 atoms, 612 k-points): 4 s on one H100 GPU.", "Together these used 5.5 vCPU-hours and 4 s of an H100.", "These runs were for 4 cuts of its faces together."]}}